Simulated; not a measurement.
{"material": "amorphous La₀.₇Ta₀.₃O₁.₈ on 4H-SiC", "family": "amorphous insulators on GaN and silicon carbide", "design": {"channel": "4H-SiC", "host": "La", "guest": "Ta", "share": 0.3, "nitrogen": 0}, "what": "one cell of amorphous La₀.₇Ta₀.₃O₁.₈", "formula": "La24Ta10O61", "method": "Quenched from the melt with the learned potential PET-MAD, which also gave the vibrations, and relaxed with its cell in r²SCAN (our DFT code). The gap with vibrations is from one snapshot, so its difference from the gap at rest is noisy. A gap is at Γ. It passes over one filled level for every 20 anions, and up to as many empty ones that are spread over fewer than ten atoms. The optical permittivity is from r²SCAN in VASP.", "check_against_measurements": {"summary": "Barriers for holes were compared with 18 photoemission values from three groups, mostly of simple oxides on GaN. A change of insulator within one group's values was 0.63 eV off, against 1.03 eV for predicting no change, but among the metal oxides alone it was hardly better than predicting no change. Barriers for electrons failed the same check (1.6 eV off, no better than no change), and oxynitrides, the interface's own dipole and the other properties are unchecked.", "properties": {"barrier for holes": {"bar": "missed, with an error in a change of 0.63 eV, where 0.5 was allowed and predicting no change gives 1.03", "least_change_taken_as_resolved": "0.65 eV"}}, "failed": {"barrier for electrons": "an error in a change of 1.63 eV, against a bar of 0.50 and 1.60 for predicting no change"}}, "known_limit": "Against 12 measured cases on GaN and SiC, ten of this method's conduction edges were within about 0.8 eV, as often high as low. MgO's was about 3 eV too low, and that of an oxide of Al and Ti 1.5 eV too high. So a change in the barrier for electrons between insulators was no better than predicting none.", "caveats": ["By our own rule, a cell is partly crystallised if its cations' strongest Bragg peak is over half a perfect crystal's. Glassy ones have 0.15 to 0.4 of it, and some lie between.", "The hybrid's gaps of these glasses can miss those of real films by about 2 eV either way. Silica's is 9.9 eV against a measured 8.9 (Afanas'ev and Stesmans, 2000), and MgO's barriers on GaN are 2.3 eV for holes and 0.1 for electrons, against a measured 1.2 and 2.8 (Supardan and colleagues, 2019)."], "quench_ps": 14.4, "partly_crystallised": false, "density_g_cm3": 6.582, "optical_permittivity_zz": 4.016, "gap_ev": {"r2scan": 4.131, "hse06": 5.173, "dielectric_dependent_pbe0": 5.911, "dielectric_dependent_pbe0_with_vibrations": 5.287}, "cations": {"La": {"anions_around": 7.083, "median_bond_angstrom": 2.493}, "Ta": {"anions_around": 5.4, "median_bond_angstrom": 1.962}}, "largest_force_left_ev_angstrom": 0.012, "structure_from_learned_potential": {"lattice_angstrom": [[11.51, 0.0, 0.0], [0.0, 11.51, 0.0], [0.0, 0.0, 11.51]], "sites_fractional": [["O", 0.6764, 0.7294, 0.7108], ["La", 0.639, 0.8132, 0.1176], ["O", 0.8978, 0.5795, 0.6488], ["O", 0.7146, 0.1174, 0.0866], ["Ta", 0.8675, 0.0257, 0.0529], ["O", 0.3975, 0.3196, 0.7723], ["O", 0.9724, 0.7217, 0.9353], ["O", 0.5898, 0.4759, 0.3559], ["La", 0.5415, 0.4423, 0.1437], ["O", 0.9497, 0.1811, 0.0861], ["La", 0.7254, 0.141, 0.627], ["La", 0.077, 0.3667, 0.0371], ["La", 0.2319, 0.8667, 0.7314], ["O", 0.8294, 0.3845, 0.4383], ["O", 0.2569, 0.6962, 0.8703], ["La", 0.4999, 0.6809, 0.3753], ["O", 0.7057, 0.9615, 0.7317], ["La", 0.0083, 0.7538, 0.1309], ["Ta", 0.0081, 0.676, 0.5625], ["O", 0.41, 0.1434, 0.555], ["O", 0.0183, 0.9563, 0.0474], ["O", 0.4211, 0.7653, 0.7164], ["O", 0.0501, 0.9093, 0.3444], ["O", 0.4146, 0.2804, 0.052], ["La", 0.6974, 0.5678, 0.6068], ["O", 0.1643, 0.6723, 0.2977], ["Ta", 0.1076, 0.6339, 0.8807], ["Ta", 0.3406, 0.2375, 0.1884], ["La", 0.0922, 0.0726, 0.2103], ["O", 0.8468, 0.9776, 0.2132], ["O", 0.4552, 0.184, 0.2923], ["O", 0.8102, 0.0258, 0.4726], ["O", 0.9784, 0.4319, 0.2366], ["La", 0.3438, 0.149, 0.8845], ["La", 0.8696, 0.8291, 0.786], ["O", 0.3687, 0.5643, 0.4727], ["La", 0.7437, 0.137, 0.2919], ["O", 0.4851, 0.9811, 0.0753], ["O", 0.3491, 0.8447, 0.3827], ["La", 0.6224, 0.026, 0.916], ["O", 0.21, 0.8777, 0.1902], ["O", 0.5902, 0.6309, 0.1802], ["O", 0.4791, 0.9934, 0.7689], ["O", 0.4029, 0.7625, 0.0763], ["Ta", 0.1892, 0.8155, 0.3614], ["La", 0.2166, 0.4804, 0.3685], ["O", 0.9435, 0.6515, 0.4163], ["O", 0.3731, 0.3944, 0.2603], ["O", 0.0765, 0.3527, 0.4639], ["O", 0.6271, 0.1687, 0.4519], ["O", 0.9106, 0.8176, 0.577], ["Ta", 0.3376, 0.9101, 0.0784], ["O", 0.3065, 0.3427, 0.5168], ["La", 0.8029, 0.8369, 0.3913], ["La", 0.9989, 0.0154, 0.536], ["O", 0.1477, 0.7981, 0.5241], ["O", 0.0266, 0.9582, 0.7371], ["O", 0.1776, 0.2757, 0.2138], ["O", 0.1092, 0.5766, 0.0391], ["O", 0.5963, 0.4496, 0.9273], ["O", 0.7252, 0.3697, 0.1654], ["O", 0.7853, 0.895, 0.9869], ["O", 0.8257, 0.7245, 0.2013], ["La", 0.4777, 0.0083, 0.4116], ["La", 0.4648, 0.6655, 0.8893], ["O", 0.0714, 0.7205, 0.7331], ["La", 0.779, 0.5436, 0.2876], ["La", 0.2941, 0.4884, 0.6616], ["La", 0.9918, 0.3887, 0.6699], ["O", 0.6414, 0.3571, 0.648], ["La", 0.7759, 0.2888, 0.9829], ["O", 0.9233, 0.1868, 0.6461], ["O", 0.558, 0.8785, 0.5437], ["O", 0.2917, 0.0821, 0.1429], ["Ta", 0.9594, 0.3311, 0.3619], ["O", 0.9476, 0.1719, 0.3359], ["O", 0.1763, 0.2191, 0.9484], ["Ta", 0.5616, 0.86, 0.7043], ["O", 0.5767, 0.8164, 0.8977], ["O", 0.122, 0.4888, 0.8115], ["O", 0.1251, 0.5523, 0.5622], ["O", 0.6124, 0.8861, 0.3036], ["O", 0.8409, 0.0972, 0.8954], ["O", 0.5005, 0.5238, 0.7243], ["La", 0.0323, 0.1377, 0.8265], ["O", 0.9423, 0.3375, 0.8801], ["O", 0.2768, 0.9428, 0.9327], ["La", 0.5013, 0.3297, 0.4499], ["O", 0.1636, 0.2918, 0.6841], ["O", 0.6899, 0.6704, 0.4398], ["Ta", 0.5498, 0.3715, 0.7877], ["O", 0.2355, 0.0805, 0.7132], ["O", 0.6204, 0.2257, 0.8424], ["Ta", 0.2559, 0.1892, 0.5814], ["O", 0.1772, 0.1092, 0.4657]]}, "structure_after_r2scan": {"lattice_angstrom": [[11.908, 0.513, 0.741], [0.513, 11.498, -0.083], [0.741, -0.083, 11.344]], "sites_fractional": [["O", 0.6158, 0.7518, 0.7666], ["La", 0.6599, 0.7911, 0.141], ["O", 0.8941, 0.568, 0.6277], ["O", 0.7161, 0.1307, 0.1133], ["Ta", 0.8607, 0.0154, 0.0685], ["O", 0.4068, 0.3214, 0.7691], ["O", 0.9543, 0.7188, 0.9436], ["O", 0.5763, 0.4549, 0.3502], ["La", 0.5111, 0.4879, 0.1384], ["O", 0.9326, 0.1562, 0.1093], ["La", 0.7057, 0.149, 0.6357], ["La", 0.0926, 0.3769, 0.0023], ["La", 0.2235, 0.8568, 0.6649], ["O", 0.8425, 0.3268, 0.357], ["O", 0.248, 0.6788, 0.8015], ["La", 0.4941, 0.6577, 0.4184], ["O", 0.7056, 0.9623, 0.7639], ["La", 0.9992, 0.7429, 0.1541], ["Ta", 0.0054, 0.6724, 0.558], ["O", 0.4075, 0.1268, 0.5306], ["O", 0.0063, 0.9313, 0.0361], ["O", 0.4147, 0.8423, 0.7112], ["O", 0.0952, 0.8749, 0.2759], ["O", 0.3816, 0.3097, 0.0257], ["La", 0.6933, 0.5848, 0.6554], ["O", 0.2718, 0.6697, 0.292], ["Ta", 0.0956, 0.6453, 0.8696], ["Ta", 0.3348, 0.2469, 0.1709], ["La", 0.1281, 0.0462, 0.1366], ["O", 0.8263, 0.9461, 0.2233], ["O", 0.4383, 0.1789, 0.271], ["O", 0.8098, 0.029, 0.4783], ["O", 0.9813, 0.4127, 0.1832], ["La", 0.3471, 0.1395, 0.8707], ["La", 0.88, 0.8611, 0.7993], ["O", 0.3602, 0.5301, 0.4913], ["La", 0.7728, 0.1463, 0.3164], ["O", 0.5289, 0.9604, 0.1359], ["O", 0.3415, 0.8355, 0.4582], ["La", 0.6217, 0.055, 0.9567], ["O", 0.3158, 0.9177, 0.2459], ["O", 0.5803, 0.635, 0.2246], ["O", 0.5208, 0.0796, 0.7441], ["O", 0.4531, 0.7477, 0.0603], ["Ta", 0.2251, 0.8153, 0.3509], ["La", 0.203, 0.4919, 0.3819], ["O", 0.0174, 0.6407, 0.3949], ["O", 0.358, 0.3953, 0.2524], ["O", 0.0494, 0.3643, 0.4362], ["O", 0.6324, 0.199, 0.4667], ["O", 0.8881, 0.8034, 0.5795], ["Ta", 0.3935, 0.9053, 0.0738], ["O", 0.2748, 0.3205, 0.5076], ["La", 0.7651, 0.8316, 0.4214], ["La", 0.9951, 0.0167, 0.5114], ["O", 0.124, 0.8032, 0.5015], ["O", 0.0339, 0.9598, 0.7083], ["O", 0.1704, 0.2653, 0.2096], ["O", 0.1271, 0.6002, 0.0259], ["O", 0.5347, 0.505, 0.9282], ["O", 0.7035, 0.4283, 0.1172], ["O", 0.7656, 0.9038, 0.998], ["O", 0.8233, 0.6989, 0.2306], ["La", 0.4571, 0.9896, 0.3677], ["La", 0.4347, 0.6958, 0.8582], ["O", 0.0502, 0.7243, 0.7216], ["La", 0.7601, 0.5106, 0.2855], ["La", 0.2881, 0.4715, 0.6725], ["La", 0.9911, 0.3788, 0.6579], ["O", 0.6689, 0.3795, 0.6939], ["La", 0.7868, 0.2887, 0.9911], ["O", 0.923, 0.1872, 0.6396], ["O", 0.6028, 0.9182, 0.5563], ["O", 0.3348, 0.0942, 0.0887], ["Ta", 0.9999, 0.2999, 0.3065], ["O", 0.9987, 0.1364, 0.3259], ["O", 0.1576, 0.1822, 0.96], ["Ta", 0.5565, 0.9136, 0.7151], ["O", 0.4707, 0.9391, 0.915], ["O", 0.0983, 0.4927, 0.8172], ["O", 0.1232, 0.5417, 0.5762], ["O", 0.597, 0.8423, 0.3358], ["O", 0.8529, 0.081, 0.9035], ["O", 0.4831, 0.5327, 0.7155], ["La", 0.038, 0.1296, 0.8174], ["O", 0.9538, 0.328, 0.8826], ["O", 0.2537, 0.9018, 0.0133], ["La", 0.4718, 0.3163, 0.4266], ["O", 0.1571, 0.2736, 0.7004], ["O", 0.6836, 0.6409, 0.4718], ["Ta", 0.5377, 0.3881, 0.8091], ["O", 0.2472, 0.0622, 0.7185], ["O", 0.6156, 0.26, 0.8887], ["Ta", 0.255, 0.1675, 0.5787], ["O", 0.1883, 0.0727, 0.4813]]}, "run_times": ["r²SCAN and HSE06 on the channel's crystal in our DFT code (8 atoms): 8 s on 16 vCPUs (Intel Xeon).", "melt, quench and vibrations of the glass with PET-MAD, 6 runs (95 atoms): 2,157 to 3,503 s each on 4 vCPUs (AMD EPYC).", "r²SCAN relaxation of the glass in our DFT code, 6 runs (95 atoms): 153 to 1,189 s each on 16 vCPUs (AMD EPYC, Intel Xeon).", "levels of the glass in our DFT code, once with HSE06 and twice with dielectric-dependent PBE0, 6 runs (95 atoms): 379 to 467 s each on 16 vCPUs (AMD EPYC, Intel Xeon).", "melt and quench of the insulator on the channel with PET-MAD, 10 runs (264 atoms): 1,198 to 1,435 s each on 16 vCPUs (AMD EPYC).", "r²SCAN relaxation of the stack in our DFT code, 10 runs (360 atoms): 215 to 1,100 s each on 16 vCPUs (AMD EPYC, Intel Xeon)."]}